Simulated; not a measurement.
{"formula": "MnIrO6", "space_group": "C2", "property": "Mössbauer parameters", "of": {"nucleus": "193Ir"}, "method": {"name": "r²SCAN+rVV10", "program": "dft", "known_error": "These runs use the DFT code's usual PAW data, as the ground state did."}, "notes": ["The hyperfine field rests on the calculated magnetic order, leaves out its orbital and dipolar parts, which can be as large, and isn't given as a value. It has hardly been tested at this nucleus, and may be several times off.", "Spin–orbit coupling is left out, which can move the gradients at and beside Ir. In our tests it moved some heavy elements' by next to nothing, and Bi's in Bi₂Se₃ by over half.", "The gradients are those of the magnetic state, whose order, uneven filling of the orbitals or slight distortion can give a site a gradient or an asymmetry that the structure's symmetry forbids.", "The gradient at Ir depends on how its open d shell is filled, which spin–orbit coupling, left out here, can change. In our tests on four salts of Fe with nearly degenerate d orbitals, the splittings were mostly 1.6 to 3 times too large.", "The remaining notes are on the crystal's structure and ground state.", "Without a U, the gap in r²SCAN+rVV10 of a compound with moments on an open d shell can be several times too narrow.", "r²SCAN+rVV10 can choose the wrong magnetic order, or give one to a crystal that really has none."], "caution": "The crystal's structure or ground state is in some doubt; see the notes after the results.", "values": {"sites": {"Ir": {"isomer_shift_mm_per_s": 1.88, "quadrupole_splitting_mm_per_s": -2.71, "Vzz_1e21_V_per_m2": -16.5, "asymmetry": 0.62, "Vzz_axis": "at 57° to its shortest bond (to O)", "contact_hyperfine_field_T": null}}}, "structure": {"cell": {"a": 5.038, "b": 8.64, "c": 4.813, "beta": 111.25}, "sites": [["Mn", "2a", 0, 0, 0], ["Ir", "2a", 0, 0.6665, 0], ["O", "4c", 0.1816, 0.835, 0.2403], ["O", "4c", 0.233, 0.6425, 0.774], ["O", "4c", 0.2281, 0.0243, 0.7741]], "relaxed_in": "r²SCAN+rVV10", "starting_structure": "a calculated one from the Open Quantum Materials Database"}, "ground_state": {"method": "r²SCAN+rVV10", "program": "dft", "energy_above_hull_meV_per_atom": 345, "magnetic_order": "antiferromagnetic"}, "notes_on_the_results": {"notes": ["The parameters are for atoms at rest. Velocities are for the γ ray of 73 keV. The splitting has the sign of eQVzz, for the ground level's tabulated quadrupole moment Q of +751 mb (Stone, IAEA, INDC(NDS)-0833, 2021).", "At Ir the calculation gives a contact hyperfine field of size 29.4 T.", "By Löwdin's projections in the DFT code, Ir's d orbitals hold 6.44 electrons, and dxy + dx²−y² − (dxz + dyz)/2 − dz² is −0.16, with z along the axis of Vzz. These counts move charge from anions to cations, so they compare only between sites with like neighbours, and to about 0.03 electron. A positive imbalance makes Vzz more positive, but uneven p orbitals, which aren't counted, often outweigh it.", "The isomer shift is against Ir metal, from the density at the nucleus by a straight line that is fitted to the measured shifts of 7 sites. So few sites make the known error itself unsure, and five of them are complex ions, which we calculated in salts of our own choice.", "The remaining notes are on the crystal's structure and ground state.", "Against the structure on which the magnetic orders were first compared, the lowest one's relaxation strains the crystal by up to 1.1% and shifts atoms by up to 0.09 Å.", "We don't give the band gap with spin–orbit coupling, which is in doubt."]}, "run_times": {"this_property": ["r²SCAN+rVV10 single point with electric field gradients (32 atoms, 300 k-points, spin-polarised): 2.5 min on 16 vCPUs (Intel Xeon).", "r²SCAN+rVV10 single point (32 atoms, 300 k-points, spin-polarised): 5.0 min on 16 vCPUs (AMD EPYC).", "Together these used 2.0 vCPU-hours."]}}